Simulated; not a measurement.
{"formula": "BaZn2As2", "space_group": "Pnma", "property": "lattice thermal conductivity", "of": {"temperature_K": 600}, "method": {"name": "the phonons' Boltzmann equation with three-phonon, four-phonon and isotope scattering, and wave-like tunnelling between branches, on forces from r²SCAN", "program": "The DFT code, phono3py 4.13 and FourPhonon 1.3, with our own scripts for the force constants", "known_error": "In our tests near 300 K, some in PBEsol, crystals that were too anharmonic for this method or had imaginary modes came out at 0.3 to 4 times the measured value."}, "notes": ["An element's sites are numbered in the order in which the structure lists them.", "Wavevectors q are in the reciprocal axes of the conventional cell."], "caution": "Some of these results are doubtful; see the notes after them.", "structure": {"cell": {"a": 10.032, "b": 4.246, "c": 10.874}, "sites": [["Ba", "4c", 0.247, 0.25, 0.3262], ["Zn", "4c", 0.048, 0.25, 0.6172], ["Zn", "4c", 0.099, 0.25, 0.0505], ["As", "4c", 0.3504, 0.25, 0.0399], ["As", "4c", 0.4788, 0.25, 0.6595]], "relaxed_in": "r²SCAN", "starting_structure": "a measured one from the Crystallography Open Database"}, "values": {"conductivity_W_per_m_K": null}, "ground_state": {"method": "r²SCAN", "program": "dft", "energy_above_hull_meV_per_atom": 0, "magnetic_order": "none"}, "notes_on_the_results": {"notes": ["The conductivity isn't settled, since in displacements as large as thermal motion's at 600 K the cubic forces are 30.7% of the harmonic ones, and we trust force constants of the lattice at rest only up to 30%. Its phonons' widths are on average 4.4% of their frequencies. The fitted force constants give no imaginary phonon.", "The solution itself came to 1.15 W/(m K), as a mean over directions. That and the figures below may be far off, and count as no values. In our tests, crystals that were too anharmonic mostly came out at 0.4 to 0.9 times their measured conductivities, but CuI at 4 times. The force constants were fitted to the forces in 70 randomly displaced supercells, with Born charges found by perturbation theory with r²SCAN.", "By direction, the solution came to 0.93 W/(m K) along a, 1.49 along b and 1.04 along c.", "The heat capacity is 1.77 MJ/(m³ K). In displacements as large as classical thermal motion's, the cubic forces are 31% of the harmonic ones. The strongest bonds set that figure, which says little of a loosely held atom. Over all the modes, most of which carry little heat, the phonons' widths are on average 4.4% of their frequencies. Four-phonon collisions make 11% of the scattering of those that carry the heat.", "Half of the heat is carried by phonons below 39 cm⁻¹, and nine tenths below 112, in a spectrum that reaches 228. Half is carried by free paths of over 12 nm, in modes that hold 0.83% of the heat capacity. Half is carried by phonons that are faster than 2.0 km/s, and half by those that live longer than 6.0 ps. These medians follow whichever modes still carry the heat, so more scattering can raise them.", "By frequency, in steps of 20 cm⁻¹ from zero, the shares of the heat are 10, 41, 19, 12, 7, 4 and 4%, with 4% above 140. By branch, counted from the lowest at each wavevector, the first 6 carry 20, 18, 22, 3, 3 and 3%, and the other 54 together 30%.", "These are the 8 modes with the largest shares of the heat on this mesh of 325 wavevectors, each with its number of equivalent wavevectors, its frequency, speed and lifetime, and their joint share: branch 3 at q = (0, 1/13, 0), ×2, 25 cm⁻¹, 4.1 km/s, 22 ps, 3.8%; branch 3 at q = (0, 0, 1/5), ×2, 27 cm⁻¹, 4.3 km/s, 20 ps, 3.7%; branch 3 at q = (1/5, 0, 0), ×2, 25 cm⁻¹, 3.7 km/s, 21 ps, 3.3%; branch 3 at q = (1/5, 1/13, 1/5), ×8, 44 cm⁻¹, 3.7 km/s, 6.2 ps, 2.8%; branch 1 at q = (1/5, 1/13, 0), ×4, 20 cm⁻¹, 2.1 km/s, 30 ps, 2.5%; branch 3 at q = (0, 1/13, 1/5), ×4, 36 cm⁻¹, 4.0 km/s, 8.1 ps, 2.3%; branch 3 at q = (1/5, 0, 1/5), ×4, 36 cm⁻¹, 3.8 km/s, 7.7 ps, 2.1%; branch 2 at q = (0, 1/13, 1/5), ×4, 21 cm⁻¹, 2.4 km/s, 20 ps, 2.0%. The modes nearest Γ also stand for the longer waves that the mesh misses, so their shares, and those of the lowest frequencies, depend on the mesh.", "It would be 11% higher without four-phonon scattering, the same with one isotope of each element, and the same by relaxation times, which treat every collision as resisting the flow. Tunnelling between modes gives 18% of it, or 0.20 W/(m K), which is left out of the shares of the heat above. Our own correction for the longest sound waves, which phono3py's mesh samples poorly, gives 12% of the conductivity. In grains of 100 nm, whose walls scatter every phonon, it is 0.97 W/(m K), or 84% as much. That includes 0.21 W/(m K) of tunnelling, which was calculated again with the walls' scattering added to the modes' widths. Of the heat in those grains, tunnelling aside, half is carried below 45 cm⁻¹ and nine tenths below 119, and the lowest three branches carry 53%. With tunnelling, the conductivity within such a grain is 0.77 W/(m K) along a, 1.28 along b and 0.86 along c. Tunnelling isn't calculated again for the mean values without four-phonon scattering and with one isotope of each element, but is held at 0.20 W/(m K).", "By the fitted force constants, the lowest optical mode at Γ is 49 cm⁻¹, moving the atoms mostly along b, with 42% of its kinetic energy on Ba, 32% on Zn (22% on Zn2) and 26% on As (13% on As1 and 12% on As2); and the lowest mode of the waves that double the cell, at q = (0, 0, 1/2), is 33 cm⁻¹, moving the atoms mostly along b, with 35% of its kinetic energy on Ba, 33% on As (17% on As2 and 16% on As1) and 31% on Zn (18% on Zn2 and 13% on Zn1). Under 40 cm⁻¹ the fit can be off by tens of cm⁻¹, and can hide a weak instability. A mode can be low because its atoms are heavy, so these shares needn't show which atom is held most loosely.", "At 600 K its phonons are strongly damped. Heat then also shifts their frequencies, which is left out, and can change the value by a third or more.", "A separate calculation of its harmonic spectrum, by frozen waves, found no imaginary mode at its own wavevectors.", "The remaining notes are on the crystal's structure and ground state.", "Learned potentials relaxed some other structures of this formula and put them higher, and DFT didn't calculate them, so one may still be lower.", "At its size, the gap in r²SCAN is typically 20 to 40% too narrow, by our tests, and can be under half the real one."]}, "run_times": {"this_property": ["Drawing of randomly displaced supercells: 2 s on 4 vCPUs (Intel Xeon).", "r²SCAN single point, 54 runs: from 13 s (80 atoms, 4 k-points) to 2.0 min (100 atoms, 18 k-points) on 16 vCPUs, summing to 28 min.", "r²SCAN single point, 3 runs (100 atoms): from 3 s (4 k-points) to 4 s (8 k-points) on one H100 GPU, summing to 9 s.", "r²SCAN single point, 17 runs: from 35 s (80 atoms, 4 k-points) to 4.8 min (100 atoms, 2×2×2 k-mesh) on 4 vCPUs, summing to 32 min.", "r²SCAN DFPT permittivity and Born charges with their ground state (20 atoms, 84 k-points, further k-points of its own for the field's response): 9.5 min on 16 vCPUs (Intel Xeon).", "phono3py and FourPhonon, phonon Boltzmann transport with three-phonon scattering and randomly sampled four-phonon processes, after a fit of force constants to given forces (20 atoms, 325 three-phonon q-points): 3.6 min on 16 vCPUs (AMD EPYC).", "Together these used 13 vCPU-hours and 9 s of an H100."]}}